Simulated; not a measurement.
{"formula": "SrMgF4", "space_group": "P2_1", "property": "the gap and the moments in a hybrid functional", "method": {"name": "a hybrid functional, starting from the crystal as relaxed in r²SCAN", "program": "dft", "settings": {"hybrid": "B3LYP"}, "run_in": "B3LYP", "as_run": ["The DFT code calculated the crystal as relaxed in r²SCAN, with no atom moved, in B3LYP, which has 20% exact exchange at every range, with parameters fitted to molecules."], "in_general": "Bands and any moments are made self-consistent in the hybrid from the ground state's magnetic order, with atoms held and without spin–orbit coupling. The less a crystal screens, the more exact exchange it needs. In our tests against 125 nonmagnetic solids' measured gaps, HSE06 was mostly nearer where PBE0 gave under 5 eV, which averaged 0.5 too wide. PBE0 was nearer above. Beyond 6.5 eV both fell short. The DFT code gives the levels and the moments, and our own scripts find the band edges among them."}, "notes": ["The DFT code calculated the crystal as relaxed in r²SCAN, with no atom moved, in B3LYP, which has 20% exact exchange at every range, with parameters fitted to molecules."], "structure": {"cell": {"a": 7.473, "b": 16.888, "c": 7.801, "beta": 105}, "sites": [["Sr", "2a", 0.1576, 0, 0.1632], ["Sr", "2a", 0.1521, 0.67, 0.6604], ["Sr", "2a", 0.1681, 0.3349, 0.6652], ["Sr", "2a", 0.1821, 0.6799, 0.1679], ["Sr", "2a", 0.2151, 0.0187, 0.683], ["Sr", "2a", 0.2318, 0.3542, 0.1828], ["Mg", "2a", 0.3263, 0.8596, 0.4563], ["Mg", "2a", 0.3262, 0.8571, 0.9559], ["Mg", "2a", 0.3319, 0.1936, 0.9598], ["Mg", "2a", 0.3387, 0.1927, 0.4557], ["Mg", "2a", 0.3383, 0.5245, 0.4621], ["Mg", "2a", 0.3428, 0.5251, 0.9584], ["F", "2a", 0.0892, 0.9198, 0.8712], ["F", "2a", 0.0958, 0.5839, 0.3864], ["F", "2a", 0.0984, 0.9248, 0.4287], ["F", "2a", 0.1006, 0.2591, 0.9276], ["F", "2a", 0.113, 0.2598, 0.3744], ["F", "2a", 0.1118, 0.5888, 0.9134], ["F", "2a", 0.16, 0.7656, 0.4276], ["F", "2a", 0.171, 0.1002, 0.4007], ["F", "2a", 0.172, 0.4334, 0.9029], ["F", "2a", 0.177, 0.0989, 0.9388], ["F", "2a", 0.2124, 0.4256, 0.446], ["F", "2a", 0.2091, 0.756, 0.9098], ["F", "2a", 0.275, 0.1906, 0.6921], ["F", "2a", 0.2763, 0.859, 0.1942], ["F", "2a", 0.3372, 0.5467, 0.7099], ["F", "2a", 0.3495, 0.507, 0.2118], ["F", "2a", 0.3821, 0.8705, 0.7192], ["F", "2a", 0.3841, 0.2072, 0.2193], ["F", "2a", 0.4206, 0.9723, 0.4557], ["F", "2a", 0.4237, 0.9681, 0.0051], ["F", "2a", 0.4312, 0.3054, 0.9497], ["F", "2a", 0.4344, 0.634, 0.4464], ["F", "2a", 0.4515, 0.2982, 0.5249], ["F", "2a", 0.4521, 0.63, 0.0381]], "relaxed_in": "r²SCAN", "starting_structure": "a measured one from the Crystallography Open Database"}, "values": {"band_gap_by_B3LYP_in_eV": 9.33}, "notes_on_the_results": {"notes": ["Band gap (B3LYP): 9.33 eV, direct, at Γ. r²SCAN's own gap is 7.72 eV, and direct."]}, "run_times": {"this_calculation": ["B3LYP single point with band energies (72 atoms, 6 k-points, bands at 6 k-points): 2.4 min on 32 vCPUs (AMD EPYC)."]}}